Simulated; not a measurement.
{"material": "amorphous Nb₀.₉Si₀.₁O₂.₄₅ on monolayer MoSe₂", "family": "amorphous insulators on monolayer channels", "design": {"channel": "MoSe2", "host": "Nb", "guest": "Si", "share": 0.1, "nitrogen": 0}, "what": "one periodic stack of amorphous Nb₀.₉Si₀.₁O₂.₄₅ and monolayer MoSe₂, with two interfaces", "formula": "Mo12Nb30H8O85Se24Si3", "method": "A stack is periodic, with one perfect trigonal prismatic sheet of 12 formula units between the two faces of a film of the insulator. The film was melted and quenched alone by the learned potential PET-MAD, with every mass set to 25 u, and four hydrogens on each face, which extra anions balance (two H₂O in an oxide). Restraints kept it within 21 Å, the anions apart, and each hydrogen on an anion near its face. That potential, with D3's dispersion, laid the sheet on the film and set the stack's height. Then r²SCAN+rVV10 relaxed its atoms for up to about eight steps at Γ, and r²SCAN at one other k-point lined up the sheet and the film's middle by the potentials at their atoms. The insulator's edges are medians over 6 cells of the glass alone, which PET-MAD quenched and r²SCAN relaxed. They are from PBE0 with 1/ε∞ of exact exchange, in one snapshot of PET-MAD's zero-point and 300 K vibrations. The sheet is cut from the 2H crystal, as r²SCAN+rVV10 relaxes that. Its edges are the free sheet's in HSE06, each moved as spin–orbit coupling moves r²SCAN's. The code is our DFT code, but for the crystal, the spin–orbit shifts and the glass's ε∞, which are VASP's.", "check_against_measurements": {"summary": "This method failed its check, against 20 barriers for holes by photoemission on MoS₂ and WS₂ of one or more layers. A change of insulator was 1.31 eV off (root mean square), where 0.5 was allowed and predicting no change gives 1.28. The values were 1.0 eV off, and the worst, one each of TiO₂ and ZnO, 2.5 eV. Three changes of channel on silica were 0.95 eV off, against 0.57. Six conduction edges by internal photoemission were from 0.4 eV too low to 1.4 eV too high. These figures are from before hydrogen was tethered to the anions in the melt. The channel's gap, which the barrier for electrons subtracts, is unchecked, as are the density, the permittivity and the bonds.", "properties": {}}, "caveats": ["The barriers rest on the dipoles of the film's faces, which the potential and the assumed amount of hydrogen set, and the standard errors leave that out. The potential feels no long-range field, and nothing keeps a film unpolarised. So a stack's barriers are for the film's middle, between faces whose own can differ by 2 eV. An insulator that is grown on a sheet may meet it quite differently, and its screening of the sheet's gap isn't included.", "A stack has a gap if r²SCAN gives it over 0.3 eV at its one k-point. The others are averaged in, and the mean is unsound if they are the majority.", "By our own rule, a cell is partly crystallised if its cations' strongest Bragg peak is over half a perfect crystal's. Glassy ones have 0.15 to 0.4 of it, and some lie between.", "The hybrid's gaps of these glasses can miss those of real films by about 2 eV either way. Silica's is 9.9 eV against a measured 8.9 (Afanas'ev and Stesmans, 2000).", "The quick quench leaves defects in some films, such as molecules of water, or silicon with under four anions."], "this_stack": {"electron_barrier_ev": 0.098, "hole_barrier_ev": 3.322, "r2scan_gap_at_one_k_point_ev": 1.391}, "mean_of_all_stacks": {"electron_barrier_ev": -0.085, "hole_barrier_ev": 3.506, "percent_with_a_gap": 100.0}, "partly_crystallised": false, "strongest_bragg_peak_of_the_cations": 0.27, "closest_pair_across_without_hydrogen": {"atoms": "Se–O", "angstrom": 2.87}, "hydrogens_on_no_anion": 0, "oxygens_with_two_or_more_hydrogens": 2, "silicons_with_under_four_anions": 0, "quench_ps": 14.1, "structure_from_learned_potential": {"lattice_angstrom": [[11.46, 0.0, 0.0], [-5.73, 9.924, 0.0], [0.0, 0.0, 24.052]], "sites_fractional": [["Mo", 0.1714, 0.6638, 0.075], ["Se", 0.8383, 0.3303, 0.0049], ["Se", 0.8383, 0.3275, 0.1411], ["Mo", 0.3371, 0.9964, 0.0746], ["Se", 0.0047, 0.6638, 0.006], ["Se", 0.0036, 0.6628, 0.1436], ["Mo", 0.1704, 0.1625, 0.0753], ["Se", 0.8377, 0.8298, 0.0061], ["Se", 0.8387, 0.8313, 0.1439], ["Mo", 0.3373, 0.4972, 0.0759], ["Se", 0.0049, 0.1619, 0.0051], ["Se", 0.0039, 0.1634, 0.1435], ["Mo", 0.5045, 0.8309, 0.0752], ["Se", 0.1731, 0.4983, 0.0058], ["Se", 0.1694, 0.4963, 0.1439], ["Mo", 0.504, 0.3306, 0.075], ["Se", 0.1705, 0.9967, 0.0059], ["Se", 0.1716, 0.9963, 0.1437], ["Mo", 0.6718, 0.6645, 0.0755], ["Se", 0.3357, 0.3307, 0.0076], ["Se", 0.3377, 0.3298, 0.1443], ["Mo", 0.8378, 0.9966, 0.0746], ["Se", 0.5048, 0.6639, 0.0077], ["Se", 0.5046, 0.6643, 0.1444], ["Mo", 0.6709, 0.162, 0.0736], ["Se", 0.3377, 0.8299, 0.006], ["Se", 0.3373, 0.8307, 0.1437], ["Mo", 0.8379, 0.4967, 0.0746], ["Se", 0.5035, 0.1633, 0.0058], ["Se", 0.505, 0.1636, 0.1431], ["Mo", 0.0046, 0.8305, 0.075], ["Se", 0.6718, 0.4984, 0.0067], ["Se", 0.671, 0.4967, 0.1435], ["Mo", 0.0056, 0.3292, 0.0736], ["Se", 0.6709, 0.9952, 0.0053], ["Se", 0.6716, 0.998, 0.1434], ["O", 0.8525, 0.5533, 0.3485], ["O", 0.6294, 0.8096, 0.4862], ["Nb", 0.0682, 0.5011, 0.6425], ["O", 0.1098, 0.2345, 0.5744], ["O", 0.0315, 0.7099, 0.5442], ["Nb", 0.5467, 0.1893, 0.385], ["O", 0.5248, 0.5762, 0.7825], ["Nb", 0.8271, 0.2798, 0.4826], ["Nb", 0.0579, 0.326, 0.3502], ["O", 0.5636, 0.7998, 0.748], ["O", 0.728, 0.271, 0.7796], ["Nb", 0.7685, 0.0472, 0.3554], ["O", 0.0522, 0.5924, 0.4378], ["O", 0.7954, 0.7322, 0.5273], ["O", 0.628, 0.5799, 0.6745], ["O", 0.873, 0.4249, 0.5251], ["Nb", 0.8186, 0.3963, 0.3053], ["O", 0.0638, 0.6883, 0.7809], ["O", 0.5469, 0.6709, 0.5833], ["O", 0.9627, 0.2777, 0.4251], ["O", 0.259, 0.6258, 0.7875], ["O", 0.1562, 0.604, 0.5831], ["O", 0.468, 0.1954, 0.5448], ["O", 0.4224, 0.9471, 0.5552], ["O", 0.8152, 0.5669, 0.469], ["O", 0.8924, 0.5093, 0.6268], ["O", 0.39, 0.0413, 0.3526], ["Si", 0.1295, 0.6071, 0.7531], ["Nb", 0.6609, 0.6981, 0.7325], ["O", 0.8436, 0.6916, 0.6212], ["O", 0.3081, 0.7805, 0.4044], ["O", 0.6297, 0.2822, 0.3184], ["O", 0.6437, 0.2825, 0.671], ["O", 0.7127, 0.914, 0.2994], ["O", 0.8574, 0.1601, 0.7476], ["Nb", 0.5623, 0.1951, 0.7449], ["O", 0.6534, 0.4571, 0.5799], ["O", 0.372, 0.0538, 0.7179], ["O", 0.4342, 0.5996, 0.877], ["O", 0.4546, 0.0589, 0.4542], ["O", 0.3176, 0.3256, 0.8271], ["O", 0.441, 0.4544, 0.3509], ["Nb", 0.3942, 0.406, 0.4183], ["O", 0.1916, 0.5036, 0.3717], ["O", 0.9133, 0.1906, 0.5224], ["Nb", 0.1921, 0.2665, 0.6512], ["O", 0.887, 0.8025, 0.4248], ["O", 0.002, 0.1237, 0.6609], ["O", 0.1714, 0.7366, 0.2707], ["O", 0.7348, 0.0581, 0.6452], ["O", 0.7257, 0.2887, 0.4231], ["O", 0.6898, 0.5027, 0.8342], ["Nb", 0.4836, 0.665, 0.5084], ["O", 0.8118, 0.9236, 0.7772], ["Nb", 0.4389, 0.7064, 0.8141], ["O", 0.5149, 0.5052, 0.4961], ["O", 0.8158, 0.5116, 0.7328], ["O", 0.936, 0.3119, 0.6233], ["Nb", 0.9344, 0.6595, 0.4108], ["O", 0.4933, 0.3488, 0.9019], ["Nb", 0.9004, 0.1418, 0.6034], ["Nb", 0.7362, 0.7654, 0.6015], ["O", 0.099, 0.8036, 0.3785], ["Nb", 0.8755, 0.596, 0.8075], ["O", 0.5372, 0.3652, 0.7364], ["O", 0.09, 0.085, 0.8152], ["O", 0.6649, 0.1452, 0.5195], ["O", 0.5838, 0.0347, 0.7368], ["O", 0.9401, 0.7784, 0.845], ["O", 0.1691, 0.6587, 0.6895], ["Si", 0.5029, 0.0838, 0.5193], ["O", 0.0672, 0.9188, 0.7269], ["O", 0.8239, 0.7176, 0.7561], ["O", 0.1645, 0.2871, 0.3031], ["O", 0.078, 0.3074, 0.8145], ["O", 0.1862, 0.4273, 0.6549], ["O", 0.4846, 0.2974, 0.4186], ["O", 0.0233, 0.457, 0.3016], ["O", 0.3934, 0.5804, 0.4372], ["O", 0.216, 0.8761, 0.4875], ["O", 0.8354, 0.1944, 0.8666], ["O", 0.2134, 0.8586, 0.6212], ["O", 0.7792, 0.9784, 0.4241], ["Nb", 0.112, 0.2616, 0.4923], ["Nb", 0.4634, 0.3564, 0.5504], ["O", 0.4774, 0.8511, 0.8496], ["O", 0.3754, 0.3602, 0.6129], ["Nb", 0.5054, 0.3896, 0.81], ["O", 0.8109, 0.4435, 0.2387], ["O", 0.6211, 0.0593, 0.3687], ["O", 0.7353, 0.8461, 0.6733], ["Nb", 0.7273, 0.4686, 0.6652], ["O", 0.336, 0.7071, 0.5101], ["O", 0.0126, 0.0505, 0.4804], ["O", 0.0191, 0.4485, 0.7393], ["Nb", 0.2379, 0.7943, 0.5517], ["Nb", 0.8544, 0.5913, 0.5487], ["O", 0.8259, 0.943, 0.5674], ["O", 0.486, 0.2105, 0.8138], ["O", 0.97, 0.0997, 0.3529], ["Nb", 0.2647, 0.9328, 0.4103], ["Nb", 0.9628, 0.9074, 0.7908], ["O", 0.1158, 0.0069, 0.2832], ["Nb", 0.7189, 0.9991, 0.7197], ["Nb", 0.2167, 0.9727, 0.6782], ["Nb", 0.2267, 0.6095, 0.4349], ["O", 0.225, 0.1073, 0.638], ["Nb", 0.9099, 0.306, 0.8018], ["Nb", 0.137, 0.1144, 0.3375], ["O", 0.2005, 0.0591, 0.4], ["O", 0.1962, 0.2916, 0.4095], ["O", 0.2959, 0.2887, 0.5034], ["Nb", 0.8473, 0.8999, 0.4769], ["Si", 0.1722, 0.2458, 0.7968], ["O", 0.1587, 0.4397, 0.4906], ["O", 0.2078, 0.2555, 0.7304], ["O", 0.9152, 0.468, 0.8375], ["O", 0.8591, 0.2355, 0.3211], ["H", 0.7691, 0.8794, 0.2865], ["H", 0.0903, 0.5525, 0.2963], ["H", 0.1284, 0.7885, 0.2796], ["H", 0.2613, 0.7913, 0.285], ["H", 0.7399, 0.1497, 0.8735], ["H", 0.4419, 0.6338, 0.9143], ["H", 0.5582, 0.3223, 0.9123], ["H", 0.4054, 0.2726, 0.9101]]}, "structure_after_r2scan": {"lattice_angstrom": [[11.46, 0.0, 0.0], [-5.73, 9.924, 0.0], [0.0, 0.0, 24.052]], "sites_fractional": [["Mo", 0.1679, 0.6404, 0.0783], ["Se", 0.8355, 0.3073, 0.0086], ["Se", 0.8348, 0.3043, 0.146], ["Mo", 0.3344, 0.9737, 0.0778], ["Se", 0.0013, 0.6401, 0.0091], ["Se", 0.0012, 0.6399, 0.1474], ["Mo", 0.1661, 0.1382, 0.079], ["Se", 0.8347, 0.8072, 0.0092], ["Se", 0.8347, 0.8073, 0.1476], ["Mo", 0.3335, 0.4737, 0.079], ["Se", 0.0012, 0.1391, 0.009], ["Se", 0.0003, 0.1398, 0.1479], ["Mo", 0.5012, 0.8077, 0.0783], ["Se", 0.1685, 0.4742, 0.009], ["Se", 0.1667, 0.4734, 0.1478], ["Mo", 0.5007, 0.307, 0.0782], ["Se", 0.167, 0.9731, 0.0091], ["Se", 0.1681, 0.9722, 0.1476], ["Mo", 0.6681, 0.641, 0.0784], ["Se", 0.3308, 0.3053, 0.0108], ["Se", 0.3339, 0.3062, 0.1479], ["Mo", 0.8343, 0.9738, 0.0782], ["Se", 0.5006, 0.64, 0.0103], ["Se", 0.5013, 0.6411, 0.1478], ["Mo", 0.6677, 0.1398, 0.0772], ["Se", 0.3343, 0.8067, 0.0089], ["Se", 0.3348, 0.8077, 0.1472], ["Mo", 0.8352, 0.4732, 0.0784], ["Se", 0.5008, 0.1408, 0.0085], ["Se", 0.5017, 0.1405, 0.1469], ["Mo", 0.0012, 0.8066, 0.0783], ["Se", 0.6699, 0.4748, 0.01], ["Se", 0.6671, 0.4737, 0.1468], ["Mo", 0.002, 0.3063, 0.0777], ["Se", 0.6678, 0.973, 0.0086], ["Se", 0.6677, 0.9745, 0.1472], ["O", 0.8491, 0.5576, 0.3478], ["O", 0.6285, 0.8098, 0.483], ["Nb", 0.0653, 0.506, 0.6425], ["O", 0.1119, 0.2386, 0.5728], ["O", 0.0306, 0.7125, 0.5425], ["Nb", 0.5457, 0.1927, 0.3834], ["O", 0.5361, 0.5947, 0.7838], ["Nb", 0.828, 0.2841, 0.4808], ["Nb", 0.0553, 0.3266, 0.3491], ["O", 0.5639, 0.8099, 0.7446], ["O", 0.733, 0.2841, 0.7755], ["Nb", 0.7646, 0.0471, 0.3555], ["O", 0.0492, 0.5952, 0.4363], ["O", 0.7978, 0.7391, 0.5274], ["O", 0.6338, 0.5959, 0.6739], ["O", 0.8708, 0.4285, 0.524], ["Nb", 0.818, 0.3992, 0.3053], ["O", 0.0663, 0.6996, 0.7778], ["O", 0.5475, 0.677, 0.5815], ["O", 0.9665, 0.2852, 0.4253], ["O", 0.2588, 0.6334, 0.7852], ["O", 0.1576, 0.6121, 0.583], ["O", 0.4715, 0.2, 0.5431], ["O", 0.4248, 0.9493, 0.5536], ["O", 0.813, 0.5712, 0.4677], ["O", 0.8927, 0.5148, 0.626], ["O", 0.3869, 0.0466, 0.352], ["Si", 0.132, 0.6179, 0.7499], ["Nb", 0.6684, 0.715, 0.7331], ["O", 0.8428, 0.6928, 0.6205], ["O", 0.3049, 0.7831, 0.4015], ["O", 0.628, 0.2823, 0.3168], ["O", 0.6419, 0.293, 0.6692], ["O", 0.7114, 0.9086, 0.3026], ["O", 0.8577, 0.1672, 0.7463], ["Nb", 0.5647, 0.207, 0.7427], ["O", 0.6534, 0.4644, 0.5785], ["O", 0.3744, 0.0667, 0.7151], ["O", 0.4386, 0.6194, 0.8761], ["O", 0.4553, 0.062, 0.4529], ["O", 0.3209, 0.3389, 0.8241], ["O", 0.4367, 0.4526, 0.3487], ["Nb", 0.3941, 0.4109, 0.4167], ["O", 0.1899, 0.505, 0.3714], ["O", 0.9161, 0.1979, 0.5216], ["Nb", 0.1952, 0.2752, 0.6487], ["O", 0.8825, 0.8078, 0.4236], ["O", 0.0027, 0.1323, 0.6597], ["O", 0.178, 0.7156, 0.2755], ["O", 0.7338, 0.0664, 0.6431], ["O", 0.7272, 0.291, 0.4208], ["O", 0.6969, 0.5139, 0.8326], ["Nb", 0.4817, 0.668, 0.5063], ["O", 0.8066, 0.9251, 0.7746], ["Nb", 0.4398, 0.7192, 0.8119], ["O", 0.5164, 0.5097, 0.4947], ["O", 0.817, 0.5229, 0.7319], ["O", 0.9382, 0.3181, 0.621], ["Nb", 0.9301, 0.6649, 0.4094], ["O", 0.4956, 0.372, 0.9003], ["Nb", 0.9002, 0.146, 0.602], ["Nb", 0.7345, 0.7681, 0.6012], ["O", 0.0961, 0.8055, 0.3789], ["Nb", 0.8817, 0.61, 0.8068], ["O", 0.5435, 0.3828, 0.7354], ["O", 0.0887, 0.0986, 0.8129], ["O", 0.6668, 0.1474, 0.5177], ["O", 0.5854, 0.0468, 0.736], ["O", 0.9467, 0.7924, 0.8439], ["O", 0.1736, 0.6706, 0.6867], ["Si", 0.5048, 0.0867, 0.5179], ["O", 0.0699, 0.9302, 0.7267], ["O", 0.8322, 0.73, 0.7549], ["O", 0.1627, 0.2885, 0.3029], ["O", 0.0833, 0.3239, 0.8086], ["O", 0.1872, 0.4337, 0.6529], ["O", 0.4864, 0.3028, 0.4176], ["O", 0.0208, 0.4564, 0.3017], ["O", 0.3935, 0.5841, 0.4352], ["O", 0.2153, 0.8806, 0.487], ["O", 0.8397, 0.2068, 0.864], ["O", 0.2144, 0.8675, 0.6191], ["O", 0.782, 0.9946, 0.4271], ["Nb", 0.1133, 0.2666, 0.4912], ["Nb", 0.4646, 0.3601, 0.5482], ["O", 0.4771, 0.867, 0.8437], ["O", 0.3779, 0.365, 0.6114], ["Nb", 0.5103, 0.4034, 0.8092], ["O", 0.8145, 0.4488, 0.2393], ["O", 0.6164, 0.0589, 0.3667], ["O", 0.7404, 0.8571, 0.6709], ["Nb", 0.7286, 0.4811, 0.6651], ["O", 0.3344, 0.7108, 0.5073], ["O", 0.0143, 0.0553, 0.4802], ["O", 0.019, 0.4602, 0.7342], ["Nb", 0.2384, 0.799, 0.5515], ["Nb", 0.8535, 0.5943, 0.5472], ["O", 0.8248, 0.9485, 0.5659], ["O", 0.4901, 0.2247, 0.8116], ["O", 0.9682, 0.1033, 0.354], ["Nb", 0.2644, 0.9362, 0.4103], ["Nb", 0.9652, 0.9192, 0.7898], ["O", 0.1083, 0.0027, 0.2855], ["Nb", 0.7189, 0.0095, 0.7178], ["Nb", 0.2175, 0.9806, 0.677], ["Nb", 0.2219, 0.6127, 0.4334], ["O", 0.221, 0.1104, 0.6356], ["Nb", 0.9117, 0.3167, 0.8003], ["Nb", 0.1344, 0.1156, 0.3376], ["O", 0.1964, 0.0588, 0.4006], ["O", 0.1962, 0.2941, 0.4089], ["O", 0.2975, 0.292, 0.5023], ["Nb", 0.8475, 0.9071, 0.477], ["Si", 0.1757, 0.2583, 0.7936], ["O", 0.1618, 0.4448, 0.4905], ["O", 0.2127, 0.2634, 0.7276], ["O", 0.9226, 0.4797, 0.8345], ["O", 0.8559, 0.235, 0.3217], ["H", 0.7659, 0.872, 0.2893], ["H", 0.09, 0.5529, 0.2953], ["H", 0.1348, 0.7681, 0.283], ["H", 0.2664, 0.7674, 0.2919], ["H", 0.7499, 0.1619, 0.8793], ["H", 0.4474, 0.6565, 0.913], ["H", 0.56, 0.3534, 0.9184], ["H", 0.4065, 0.307, 0.9136]]}, "definitions": "The barrier for holes is the channel's valence edge less the insulator's, and that for electrons is the insulator's conduction edge less the channel's. By our own rule, the glass's valence edge passes over one filled level for every 20 anions, which in oxides usually puts it 0.2 to 0.7 eV under the highest, and with nitrogen can put it further. Its conduction edge passes over up to as many empty levels that are spread over fewer than ten atoms.", "run_times": ["r²SCAN and HSE06 on the channel in our DFT code, 2 runs (3 to 12 atoms): 10 to 58 s each on 16 vCPUs (AMD EPYC).", "melt, quench and vibrations of the glass with PET-MAD, 6 runs (100 atoms): 766 to 1,734 s each on 4 vCPUs (AMD EPYC, Intel Xeon).", "r²SCAN relaxation of the glass in our DFT code, 6 runs (100 atoms): 225 to 1,044 s each on 16 vCPUs (AMD EPYC, Intel Xeon).", "levels of the glass in our DFT code, once with HSE06 and twice with dielectric-dependent PBE0, 6 runs (100 atoms): 267 to 774 s each on 16 vCPUs (AMD EPYC, Intel Xeon).", "melt and quench of the film with PET-MAD, 16 runs (126 atoms): 2,004 to 3,536 s each on 4 vCPUs (AMD EPYC).", "relaxation of the sheet on the film with PET-MAD and D3, 16 runs (162 atoms): 391 to 1,200 s each on 4 vCPUs (AMD EPYC).", "r²SCAN+rVV10 relaxation of the stack in our DFT code, 16 runs (162 atoms): 89 to 270 s each on 16 vCPUs (AMD EPYC, Intel Xeon)."]}